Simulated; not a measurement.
{"formula": "CaYNi4P4", "space_group": "P4/mmm", "property": "relaxed structure and formation energy", "method": {"name": "r²SCAN", "program": "dft", "known_error": "On compounds other than oxides and halides in our tests, it missed measured formation enthalpies by 0.06 eV per atom and volumes by 1.6% on average. Its competing phases and elements may have used any of our builds. Put on one zero, their energies agreed within 0.13 meV per atom in nine of ten, but about one magnetic run in fifty ended in another state."}, "notes": ["A learned potential took the relaxation's first steps, and DFT finished it. No distortion of lower symmetry was looked for, except any that an order of spins or orbitals brings, so the crystal may be unstable against one.", "The hull is built from a list of measured and predicted phases of these elements, in the same method. Most of those were relaxed by a learned potential and then loosely by DFT, which in a few left the potential's cell as it was.", "In our tests the cohesive energies of 22 transition metals missed by 0.4 eV per atom on average, and a compound carries its elements' errors in proportion.", "The states at the Fermi level are averaged over about 0.1 eV.", "A label such as P1 counts that element's sites, in the structure's order.", "Our list of phases has no other structure of this formula, so none was compared."], "values": {"formation_energy_eV_per_atom": -1.01, "energy_above_hull_meV_per_atom": 0, "cohesive_energy_eV_per_atom": 4.85, "band_gap_eV": 0.0, "states_at_fermi_level_per_eV_per_atom": 0.36, "unenhanced_sommerfeld_coefficient_mJ_per_K2_per_mol_of_atoms": 0.85, "density_g_per_cm3": 5.79, "volume_Å3_per_atom": 13.99, "magnetic_order": "none", "dimensions_of_bonding": 3, "is_polar": false, "nearest_neighbours_Å": {"Ni–P": 2.26, "Y–P": 2.97, "Ca–P": 2.98}, "neighbours": {"Ca": "8 P at 2.98 Å [2 more P at 3.50 Å]", "Y": "8 P at 2.97 Å and 8 Ni at 3.02 Å [2 more P at 3.50 Å]", "Ni": "4 P (2 at 2.26 and 2 at 2.27 Å), 4 Ni at 2.74 Å and 2 Y at 3.02 Å [NiP₄ tetrahedron, angles 106 to 118°]", "P1": "4 Ni at 2.26 Å, 1 P at 2.32 Å and 4 Y at 2.97 Å", "P2": "4 Ni at 2.27 Å, 1 P at 2.33 Å and 4 Ca at 2.98 Å"}, "shortest_distances_of_other_pairs_Å": {"Ca–Ni": 3.04, "Ca–Ca": 3.87, "Y–Y": 3.87}, "lowest_mixture_of_other_formulas": [{"formula": "CaNi2P2", "space_group": "I4/mmm", "share_of_atoms": 0.5, "formation_energy_eV_per_atom": -0.927, "structure_is_from": "the Materials Project"}, {"formula": "YNi2P2", "space_group": "I4/mmm", "share_of_atoms": 0.5, "formation_energy_eV_per_atom": -1.088, "structure_is_from": "the Materials Project"}], "energy_above_that_mixture_meV_per_atom": -3}, "structure": {"cell": {"a": 3.874, "c": 9.324}, "sites": [["Ca", "1a", 0, 0, 0], ["Y", "1d", 0.5, 0.5, 0.5], ["Ni", "4i", 0, 0.5, 0.2513], ["P", "2g", 0, 0, 0.3758], ["P", "2h", 0.5, 0.5, 0.1247]], "relaxed_in": "r²SCAN", "before_relaxation": {"source": "a calculated one, made by putting other elements into a structure from the Materials Project or the Crystallography Open Database and relaxing it with the learned potential PET-OMat", "space_group": "P4/mmm", "cell": {"a": 3.888, "c": 9.389}, "sites": [["Ca", "1a", 0, 0, 0], ["Y", "1d", 0.5, 0.5, 0.5], ["Ni", "4i", 0, 0.5, 0.252], ["P", "2g", 0, 0, 0.3771], ["P", "2h", 0.5, 0.5, 0.1234]]}}, "notes_on_the_results": {"notes": ["Through its 8 P, Ca shares faces with 4 Ca, edges with 4 Ca and 8 Ni, and corners with 16 Ni. Through its 8 P, Y shares faces with 4 Y, edges with 4 Y and 8 Ni, and corners with 16 Ni. Through its 4 P, Ni shares edges with 2 Ca, 2 Y and 4 Ni, and corners with 4 Ca, 4 Y and 4 Ni (Ni–P–Ni 117 to 118°).", "The formation energy is relative to fcc Ca, hcp Y (ferromagnetic in r²SCAN, unlike the real metal; the moments lower that metal by about 40 meV per Y atom), ferromagnetic fcc Ni and black P (measured enthalpies usually start from red P or else from white P, which lies higher).", "No lower state came from starting with parallel spins."]}, "run_times": {"relaxation_and_ground_state": ["r²SCAN single point, 5 runs (10 atoms): from 10 s (72 k-points, spin-polarised) to 29 s (256 k-points, spin-polarised, light settings) on 4 vCPUs (AMD EPYC), summing to 84 s.", "r²SCAN relaxation (10 atoms, 256 k-points, 4 steps): 18 s on 4 vCPUs (AMD EPYC).", "r²SCAN relaxation (10 atoms, 648 k-points, 4 steps): 12 s on 16 vCPUs (AMD EPYC).", "r²SCAN single point with band energies (10 atoms, 294 k-points, bands at 160 k-points): 12 s on 16 vCPUs (AMD EPYC).", "Together these used 13 vCPU-minutes."]}}